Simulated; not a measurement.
{"formula": "YPu2F11", "space_group": "Ibam", "property": "relaxed structure and formation energy", "method": {"name": "r²SCAN+U (U = 1 eV on Pu)", "program": "dft", "known_error": "On 18 oxides and halides of Np and Pu in our tests, each left out of the fit of its elements' energies, it missed measured formation enthalpies by 0.04 eV per atom on average, but, partly against estimated enthalpies, it put some halides 0.05 to 0.27 too low."}, "notes": ["A learned potential took the relaxation's first steps, and DFT finished it. No distortion of lower symmetry was looked for, except any that an order of spins or orbitals brings, so the crystal may be unstable against one.", "The values with spin–orbit coupling rest on a further run, with no atom moved and the spins started along c. All the others leave it out.", "The hull is built from a list of measured and predicted phases of these elements, in the same method. Most of those were relaxed by a learned potential and then loosely by DFT, which in a few left the potential's cell as it was.", "The energies of the metals with a U, and of O₂, F₂ and Cl₂, each have a shift that is fitted to measured formation enthalpies.", "The density takes Pu's mass number as 244.", "A label such as F1 counts that element's sites, in the structure's order.", "The formation energy is relative to hcp Y (ferromagnetic in r²SCAN, unlike the real metal; the moments lower that metal by about 40 meV per Y atom), Pu's fitted energy and F₂'s fitted energy.", "Our list of phases has no other structure of this formula, so none was compared.", "The moments on plutonium are the spins alone, without the orbital moment, which opposes the spin and is usually as large or larger. The real moments on plutonium, and their order, may be quite different, or they may vanish.", "Plutonium has no stable isotope, so this crystal is radioactive.", "The formation energy isn't corrected for spin–orbit coupling.", "In our tests on NpO₂ and PuO₂, the gap in r²SCAN+U was 0.9 to 1.4 eV too narrow (against the measured gaps in McCleskey et al., J. Appl. Phys. 113, 013515, 2013).", "With spin–orbit coupling a gap in r²SCAN+U is usually too narrow, so it needn't be nearer the real one than the gap without.", "r²SCAN+U can choose the wrong magnetic order, or give one to a crystal that really has none."], "caution": "Some of these results are doubtful; see the notes after them.", "structure": {"cell": {"a": 8.279, "b": 10.418, "c": 10.767}, "sites": [["Y", "4a", 0, 0, 0.25], ["Pu", "8j", 0.147, 0.318, 0], ["F", "4d", 0.5, 0, 0], ["F", "8j", 0.128, 0.7118, 0], ["F", "16k", 0.0897, 0.1724, 0.1404], ["F", "16k", 0.218, 0.0692, 0.3629]], "relaxed_in": "r²SCAN+U (U = 1 eV on Pu)", "before_relaxation": {"source": "a calculated one from the Alexandria database", "space_group": "Ibam", "cell": {"a": 8.426, "b": 10.244, "c": 10.986}, "sites": [["Y", "4a", 0, 0, 0.25], ["Pu", "8j", 0.1542, 0.3192, 0], ["F", "4d", 0.5, 0, 0], ["F", "8j", 0.1315, 0.712, 0], ["F", "16k", 0.0873, 0.1782, 0.1416], ["F", "16k", 0.2169, 0.068, 0.3632]]}}, "values": {"formation_energy_eV_per_atom": -4.016, "energy_above_hull_meV_per_atom": 48, "band_gap_eV": 2.41, "gap_is_direct": true, "least_direct_gap_eV": 2.41, "density_g_per_cm3": 5.62, "volume_Å3_per_atom": 16.58, "magnetic_order": "antiferromagnetic", "kind_of_order_is_decided_in_this_method": true, "net_moment_μB_per_formula_unit": 0.0, "band_gap_with_spin_orbit_eV": 2.23, "dimensions_of_bonding": 3, "is_polar": false, "nearest_neighbours_Å": {"Pu–F": 2.17, "Y–F": 2.27}, "neighbours": {"Y": "8 F (4 at 2.27 and 4 at 2.29 Å) [YF₈ square antiprism]", "Pu": "7 F at 2.17 to 2.30 Å", "F1": "2 Pu at 2.25 Å (180° apart)", "F2": "2 Pu at 2.17 and 2.30 Å (157° apart)", "F3": "1 Pu at 2.19 Å and 1 Y at 2.27 Å", "F4": "1 Pu at 2.19 Å and 1 Y at 2.29 Å"}, "lowest_mixture_of_other_formulas": [{"formula": "PuF4", "space_group": "C2/c", "share_of_atoms": 0.714, "formation_energy_eV_per_atom": -3.89, "structure_is_from": "the Materials Project"}, {"formula": "YF3", "space_group": "Pnma", "share_of_atoms": 0.286, "formation_energy_eV_per_atom": -4.502, "structure_is_from": "the Materials Project"}], "energy_above_that_mixture_meV_per_atom": 48}, "notes_on_the_results": {"notes": ["Through its 8 F, Y shares corners with 8 Pu. Through its 7 F, Pu shares corners with 4 Y and 3 Pu.", "Occupations of the f shells' natural orbitals, out of 1 for each spin, with U = 1 eV on Pu: Pu, majority 0.99, 0.98 × 3, 0.11 × 2, 0.05 and minority 0.09 × 2, 0.07, 0.04 × 2, 0.03, 0.02. These 5f orbitals are found without spin–orbit coupling, which would mix them, so the real states are combinations of them.", "The electrons with a U may settle in several states, and this is the lowest that a search found in this cell.", "The band gap is direct, at the zone-boundary point k = (0.5, 0, 0.5). The valence bands are as high at Γ, to within 0.01 eV. Here k is in the reciprocal axes of the conventional cell."]}, "run_times": {"relaxation_and_ground_state": ["The learned potential PET-OMat, first guess at the structure, which DFT may not use (28 atoms): 14 s on 4 vCPUs (AMD EPYC).", "r²SCAN+U single point, 7 runs (28 atoms, spin-polarised): from 48 s (16 k-points, light settings) to 3.8 min (3×3×3 k-mesh) on 4 vCPUs (Intel Xeon), summing to 13 min.", "r²SCAN+U single point, 10 runs (spin-polarised): from 21 s (28 atoms, 32 k-points, light settings) to 3.4 min (28 atoms, 96 k-points) on 16 vCPUs, summing to 13 min.", "r²SCAN+U search for the lowest filling of the orbitals, 2 runs (28 atoms, 2×2×2 k-mesh, spin-polarised, light settings): 1.8 to 2.6 min each on 4 vCPUs (Intel Xeon).", "r²SCAN+U relaxation (28 atoms, 3×3×3 k-mesh, spin-polarised, 7 steps): 3.3 min on 16 vCPUs (Intel Xeon).", "r²SCAN+U single point with band energies, 3 runs (28 atoms, spin-polarised): from 85 s (16 k-points, bands at 11 k-points) to 4.2 min (96 k-points, bands at 57 k-points) on 16 vCPUs (Intel Xeon), summing to 8.1 min.", "r²SCAN+U+SOC single point with band energies, 2 runs (28 atoms, 16 k-points): 4.7 min (bands at 11 k-points) and 48 min (with a search for the band edges over many further k-points) on 16 vCPUs (Intel Xeon).", "Together these used 22 vCPU-hours."]}}